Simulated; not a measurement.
{"formula": "BaH2TeO2F4", "space_group": "Pmn2_1", "property": "band gap under pressure", "method": {"name": "r²SCAN, from cells of slightly less and more volume with the shape and atoms relaxed, at 0 K", "program": "dft", "known_error": "In our tests of r²SCAN on nine mostly stiff crystals without moments, the gap's dE/d ln V was on average 1.0 eV from the measured one and its dE/dP 7 meV per GPa, though a soft crystal's error per GPa can be many times that."}, "notes": ["The slopes leave out spin–orbit coupling, which can change them.", "The remaining notes are on the crystal's structure and ground state.", "The gap in r²SCAN is typically 20 to 30% too narrow, by our tests.", "With spin–orbit coupling a gap in r²SCAN is usually too narrow, so it needn't be nearer the real one than the gap without."], "caution": "Some of these results are doubtful; see the notes after them.", "structure": {"cell": {"a": 8.236, "b": 7.057, "c": 4.697}, "sites": [["Ba", "2a", 0, -0.1439, 0], ["H", "4b", 0.2075, 0.4564, -0.0607], ["Te", "2a", 0, 0.3604, 0.3103], ["O", "4b", 0.1695, 0.5139, 0.1167], ["F", "2a", 0, 0.2376, -0.0657], ["F", "2a", 0, 0.6922, 0.5092], ["F", "4b", 0.1699, 0.1314, 0.3455]], "relaxed_in": "r²SCAN", "starting_structure": "a calculated one from the Open Quantum Materials Database"}, "values": {"gap_slope_with_pressure_meV_per_GPa": -19.7, "gap_slope_with_log_volume_eV": 0.76, "least_direct_gap_slope_with_log_volume_eV": null, "hydrostatic_bulk_modulus_GPa": 38.4}, "ground_state": {"method": "r²SCAN", "program": "dft", "energy_above_hull_meV_per_atom": 38, "band_gap_eV": 5.45, "band_gap_with_spin_orbit_eV": 5.26, "magnetic_order": "none"}, "notes_on_the_results": {"notes": ["With 2% less and more volume (steps of 0.02 in ln V), and the shape and atoms relaxed, the pressure changes by +0.82 and −0.71 GPa, which is a bulk modulus of 38.4 GPa. Each 1% of volume changes a by 0.37%, b by 0.29% and c by 0.33%.", "The r²SCAN gap changes by −16 meV when squeezed and by +14 meV when stretched, so dE/d ln V is 0.76 eV and dE/dP is −19.7 meV per GPa.", "The least direct gap changes by −16 meV when squeezed and by +8 meV when stretched. Those make no single slope. The squeezed side alone gives a dE/d ln V of 0.82 eV and the stretched side 0.38, and neither counts as a result.", "A slope of under 1 eV in the volume is within the method's error, so even its sign is unsure.", "The remaining notes are on the crystal's structure and ground state.", "The crystal's relaxation moved far from the starting structure."]}, "run_times": {"this_property": ["r²SCAN relaxation in a fixed cell, 6 runs (20 atoms, 144 k-points): from 17 s (5 steps) to 39 s (8 steps) on 16 vCPUs (AMD EPYC), summing to 2.9 min.", "r²SCAN single point with band energies, 3 runs (20 atoms, 54 k-points, bands at 50 k-points): 13 to 16 s each on 16 vCPUs (AMD EPYC), summing to 43 s.", "Together these used 57 vCPU-minutes."]}}